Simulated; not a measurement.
{"formula": "LiC2HO4·H2O", "space_group": "P1", "property": "relaxed structure and formation energy", "method": {"name": "r²SCAN+rVV10", "program": "dft", "known_error": "On molecular and organic crystals with hydrogen in our tests, none with a Hubbard U, it put 14 formation energies 0.1 eV per atom below their measured enthalpies, and made volumes 5% too small, on average. Its competing phases and elements may have used any of our builds. Put on one zero, their energies agreed within 0.13 meV per atom in nine of ten, but about one magnetic run in fifty ended in another state."}, "notes": ["A learned potential took the relaxation's first steps, and DFT finished it. No distortion of lower symmetry was looked for, except any that an order of spins or orbitals brings, so the crystal may be unstable against one.", "The hull is built from a list of measured and predicted phases of these elements, in the same method. Most of those were relaxed by a learned potential and then loosely by DFT, which in a few left the potential's cell as it was.", "The formation energy leaves out zero-point energy, which matters with so much hydrogen.", "A label such as H1 counts that element's sites, in the structure's order.", "The formation energy is relative to bcc Li, H₂ molecules, graphite and O₂ molecules.", "Our list of phases has no other structure of this formula, so none was compared.", "The gap in r²SCAN+rVV10 is typically 20 to 30% too narrow, by our tests."], "values": {"formation_energy_eV_per_atom": -1.333, "energy_above_hull_meV_per_atom": 49, "cohesive_energy_eV_per_atom": 4.81, "band_gap_eV": 3.78, "gap_is_direct": false, "least_direct_gap_eV": 3.87, "density_g_per_cm3": 1.95, "volume_Å3_per_atom": 8.81, "magnetic_order": "none", "dimensions_of_bonding": 2, "is_polar": true, "nearest_neighbours_Å": {"H–O": 0.98, "C–O": 1.21, "Li–O": 2.0}, "neighbours": {"Li": "5 O at 2.00 to 2.26 Å", "H1": "1 O at 0.98 Å, facing 1 O at 1.75 Å (O–H···O 173°)", "H2": "1 O at 0.98 Å, facing 1 O at 1.70 Å (O–H···O 167°)", "H3": "1 O at 1.05 Å, facing 1 O at 1.44 Å (O–H···O 178°)", "C1 and C2": "2 O at 1.21 to 1.31 Å (127° apart) and 1 C at 1.55 Å", "O1 and O2": "1 C at 1.21 to 1.24 Å and 1 Li at 2.01 to 2.03 Å", "O3": "2 H at 0.98 Å (104° apart) and 2 Li at 2.00 and 2.02 Å (Li–O–Li 111°)", "O4": "1 C at 1.26 Å", "O5": "1 H at 1.05 Å, 1 C at 1.31 Å and 1 Li at 2.26 Å"}, "shortest_distances_of_other_pairs_Å": {"Li–Li": 3.31}, "lowest_mixture_of_other_formulas": [{"formula": "LiHCO3", "space_group": "P-1", "share_of_atoms": 0.545, "formation_energy_eV_per_atom": -1.654, "structure_is_by_analogy": true}, {"formula": "H2O", "space_group": "R-3", "share_of_atoms": 0.273, "formation_energy_eV_per_atom": -1.067, "structure_is_from": "the Materials Project"}, {"formula": "CO2", "space_group": "Pa-3", "share_of_atoms": 0.136, "formation_energy_eV_per_atom": -1.384, "structure_is_from": "the Materials Project"}, {"formula": "C", "share_of_atoms": 0.045}], "energy_above_that_mixture_meV_per_atom": 49}, "structure": {"cell": {"a": 3.308, "b": 4.942, "c": 6.106, "alpha": 78.2, "beta": 84.61, "gamma": 83.71}, "sites": [["Li", "1a", 0, 0, 0], ["H", "1a", 0.4085, 0.3809, 0.0463], ["H", "1a", 0.4679, 0.3412, 0.7996], ["H", "1a", 0.7272, 0.2205, 0.428], ["C", "1a", 0.0755, 0.8671, 0.5059], ["C", "1a", 0.2958, 0.6346, 0.3916], ["O", "1a", 0.0903, 0.8673, 0.7039], ["O", "1a", 0.2545, 0.6524, 0.1888], ["O", "1a", 0.467, 0.237, 0.9549], ["O", "1a", 0.5057, 0.447, 0.5163], ["O", "1a", 0.8806, 0.0561, 0.3601]], "relaxed_in": "r²SCAN+rVV10", "before_relaxation": {"source": "a calculated one from the Materials Project", "space_group": "P1", "cell": {"a": 3.606, "b": 5.191, "c": 6.161, "alpha": 79.14, "beta": 84.95, "gamma": 77.61}, "sites": [["Li", "1a", 0, 0, 0], ["H", "1a", 0.3797, 0.362, 0.0503], ["H", "1a", 0.4348, 0.3192, 0.8041], ["H", "1a", 0.703, 0.2185, 0.432], ["C", "1a", 0.0625, 0.8623, 0.5047], ["C", "1a", 0.2807, 0.6255, 0.3927], ["O", "1a", 0.0776, 0.8633, 0.7032], ["O", "1a", 0.2454, 0.6412, 0.1898], ["O", "1a", 0.4363, 0.2188, 0.9582], ["O", "1a", 0.4825, 0.4331, 0.5199], ["O", "1a", 0.8681, 0.0518, 0.3601]]}}, "notes_on_the_results": {"notes": ["Through its 5 O, Li shares corners with 2 Li (Li–O–Li 111°). That count leaves out C.", "The strongest bonds, judged by their lengths, form layers, and the shortest contact between those is H–O at 1.44 Å. Between atoms other than H it is O–O at 2.49 Å.", "No moments survive from a start with parallel spins.", "The band gap is indirect, from the zone-boundary point k = (0, 0.5, 0) to a point near k = (0.03, 0.09, −0.08). The least direct gap lies at the zone-boundary point k = (0, 0.5, 0). Here k is in the reciprocal axes of the conventional cell."]}, "run_times": {"relaxation_and_ground_state": ["r²SCAN+rVV10 single point (11 atoms, 96 k-points, spin-polarised): 6 s on 16 vCPUs (Intel Xeon).", "r²SCAN+rVV10 relaxation, 2 runs (11 atoms): 7 s (396 k-points, 2 steps) and 10 s (96 k-points, 10 steps) on 16 vCPUs (Intel Xeon).", "r²SCAN+rVV10 single point with band energies (11 atoms, 96 k-points, bands at 346 k-points): 10 s on 16 vCPUs (Intel Xeon).", "r²SCAN+rVV10 single point with band energies, 2 runs (11 atoms, 96 k-points): 14 s (bands at 30 k-points) and 19 s (bands at 60 k-points) on 4 vCPUs (Intel Xeon).", "Together these used 11 vCPU-minutes."]}}